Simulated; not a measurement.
{"formula": "NaAl(CO3)(OH)2", "space_group": "Imma", "property": "Seebeck coefficient against doping and temperature", "of": {"carriers": "electrons"}, "method": {"name": "Boltzmann equation at a constant relaxation time, on HSE06's bands with spin–orbit coupling, as our own script fitted them to its levels and r²SCAN's", "program": "The DFT code and BoltzTraP2 26.3.1", "known_error": "In our only tests with gaps over 1 eV in r²SCAN, on three oxides and TiCoSb, whose gaps reach 2.2 eV, it fell short of all 14 measured coefficients, typically by a third."}, "notes": ["BoltzTraP2 interpolated the bands from 84 k-points that symmetry leaves distinct, and misses further points near the edges by about 2 meV.", "Each mass is that of one parabolic band with as many electrons and the same conductivity or Seebeck coefficient.", "The values without an axis are for grains of all orientations side by side.", "While one sign of carrier conducts, the coefficient depends on how the relaxation time changes with energy, and not on its length. The second set of values has scattering in proportion to the density of states, which in doped crystals missed measurements by more, nearly always falling short, and sometimes had the wrong sign.", "Doping only moves the Fermi level in the static crystal's bands, which is crude at 10²¹ per cm³. Phonon drag and polarons are left out, and whether the crystal can be so doped or so heated isn't calculated.", "The remaining notes are on the crystal's structure and ground state.", "The gap in r²SCAN is typically 20 to 30% too narrow, by our tests."], "values": {"net_doping_per_cm3": [1e+18, 1e+19, 1e+20, 1e+21], "seebeck_coefficient_microvolt_per_K": {"300 K": [-419, -227, -78, -31], "600 K": [-514, -318, -144, -54], "900 K": [-577, -381, -198, -77]}, "seebeck_coefficient_with_scattering_by_density_of_states_microvolt_per_K": {"300 K": [-370, -183, -51, 9], "600 K": [-460, -265, -94, 29], "900 K": [-510, -313, -128, 23]}, "seebeck_coefficient_by_axis_microvolt_per_K": {"a": {"300 K": [-420, -228, -78, -33], "600 K": [-514, -318, -144, -62], "900 K": [-580, -383, -201, -86]}, "b": {"300 K": [-420, -228, -77, -28], "600 K": [-513, -317, -141, -53], "900 K": [-574, -377, -194, -75]}, "c": {"300 K": [-417, -225, -79, -30], "600 K": [-514, -319, -147, -49], "900 K": [-579, -382, -200, -70]}}, "conductivity_over_relaxation_time_1e18_per_ohm_m_s": {"300 K": [0.049, 0.49, 4.7, 34], "600 K": [0.048, 0.47, 4.6, 31], "900 K": [0.044, 0.44, 4.2, 28]}, "conductivity_over_relaxation_time_by_axis_1e18_per_ohm_m_s": {"a": {"300 K": [0.048, 0.48, 4.6, 34], "600 K": [0.047, 0.47, 4.5, 32], "900 K": [0.044, 0.44, 4.2, 29]}, "b": {"300 K": [0.051, 0.51, 4.9, 31], "600 K": [0.049, 0.49, 4.8, 30], "900 K": [0.045, 0.45, 4.3, 27]}, "c": {"300 K": [0.049, 0.48, 4.6, 36], "600 K": [0.047, 0.47, 4.5, 32], "900 K": [0.044, 0.44, 4.2, 28]}}, "fermi_level_above_the_conduction_band_bottom_eV": {"300 K": [-0.06, 0.01, 0.13, 0.44], "600 K": [-0.18, -0.05, 0.11, 0.42], "900 K": [-0.32, -0.14, 0.07, 0.39]}, "conductivity_mass_in_electron_masses": {"300 K": [0.57, 0.58, 0.6, 0.83], "600 K": [0.59, 0.59, 0.61, 0.9], "900 K": [0.63, 0.64, 0.66, 1.0]}, "seebeck_mass_in_electron_masses": {"300 K": [0.56, 0.56, 0.58, 1.0], "600 K": [0.58, 0.59, 0.62, 0.92], "900 K": [0.64, 0.64, 0.68, 0.89]}, "highest_power_factor_over_relaxation_time_1e10_W_per_m_K2_s": {"300 K": 3.8, "600 K": 11, "900 K": 20}, "doping_at_that_power_factor_per_cm3": {"300 K": 7e+20, "600 K": 5e+20, "900 K": 4e+20}, "seebeck_coefficient_at_that_power_factor_microvolt_per_K": {"300 K": -38, "600 K": -75, "900 K": -118}, "with_a_coefficient_of_at_least_100_microvolt_per_K": {"highest_power_factor_over_relaxation_time_1e10_W_per_m_K2_s": {"300 K": 3.1, "600 K": 10}, "doping_at_that_power_factor_per_cm3": {"300 K": 4e+19, "600 K": 2e+20}, "seebeck_coefficient_at_that_power_factor_microvolt_per_K": {"300 K": -130, "600 K": -100}}, "gap_of_these_bands_eV": 7.06}, "structure": {"cell": {"a": 5.577, "b": 6.731, "c": 10.38}, "sites": [["Na", "4a", 0, 0, 0], ["Al", "4c", 0.25, 0.25, 0.25], ["H", "8h", 0, 0.0502, 0.72], ["C", "4e", 0, 0.25, 0.4983], ["O", "4e", 0, 0.25, 0.6192], ["O", "8h", 0, 0.0677, 0.2246], ["O", "8i", 0.2018, 0.25, 0.4352]], "relaxed_in": "r²SCAN", "starting_structure": "a calculated one from the Materials Project"}, "ground_state": {"method": "r²SCAN", "program": "dft", "energy_above_hull_meV_per_atom": 0, "magnetic_order": "none"}, "notes_on_the_results": {"notes": ["The bands are r²SCAN's, corrected by a fit to HSE06's own levels at 39 k-points. Near the edges the fit misses a point that is left out of it by about 3 meV, on average.", "The bands have a gap of 7.06 eV, against a gap of 5.82 eV in r²SCAN with spin–orbit coupling.", "Within 0.3 eV of their bottom, the conduction bands have minima at Γ (one valley).", "The highest power factor is sought among the dopings of 10¹⁷ to 10²¹ per cm³ that give the coefficient the carriers' own sign, and leave the Fermi level within 0.5 eV of the gap. At 300 and 600 K its coefficient is under 100 μV/K in size, so the carriers' own conduction of heat would leave a poor thermoelectric.", "The remaining notes are on the crystal's structure and ground state.", "The crystal's relaxation began in space group Ima2 with 20 atoms in the primitive cell, and ended within 0.03 Å of the higher symmetry of space group Imma."]}, "run_times": {"this_property": ["r²SCAN+SOC single point with band energies, 5 runs (20 atoms, 48 k-points): from 11 s (bands at 4 k-points) to 40 s (bands at 63 k-points) on 16 vCPUs (Intel Xeon), summing to 1.7 min.", "Gaussian-process model of a hybrid's correction to the bands, 3 runs: 1 s each on 4 vCPUs (AMD EPYC), summing to 3 s.", "HSE06+SOC single point with band energies, 2 runs (20 atoms, 3×3×3 k-mesh, light settings): 43 s (bands at 13 k-points) and 2.7 min (bands at 18 k-points) on 16 vCPUs.", "BoltzTraP2, band interpolation and Boltzmann transport (20 atoms, 9 bands, 84 irreducible k-points): 5 s on 4 vCPUs (AMD EPYC).", "BoltzTraP2, band interpolation and search for valleys (20 atoms, 9 bands, 84 irreducible k-points): 2 s on 4 vCPUs (AMD EPYC).", "Together these used 83 vCPU-minutes."]}}